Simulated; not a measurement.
{"formula": "BaAgPuO5", "space_group": "C2/c", "property": "relaxed structure and formation energy", "method": {"name": "r²SCAN+U (U = 1 eV on Pu)", "program": "dft", "known_error": "On 18 oxides and halides of Np and Pu in our tests, each left out of the fit of its elements' energies, it missed measured formation enthalpies by 0.04 eV per atom on average, but, partly against estimated enthalpies, it put some halides 0.05 to 0.27 too low."}, "notes": ["A learned potential took the relaxation's first steps, and DFT finished it. No distortion of lower symmetry was looked for, except any that an order of spins or orbitals brings, so the crystal may be unstable against one.", "The values with spin–orbit coupling rest on a further run, with no atom moved and the spins started along c. All the others leave it out.", "The hull is built from a list of measured and predicted phases of these elements, in the same method. Most of those were relaxed by a learned potential and then loosely by DFT, which in a few left the potential's cell as it was.", "The energies of the metals with a U, and of O₂, F₂ and Cl₂, each have a shift that is fitted to measured formation enthalpies.", "The density takes Pu's mass number as 244.", "A label such as O1 counts that element's sites, in the structure's order.", "The formation energy is relative to fcc Ag, bcc Ba, Pu's fitted energy and O₂'s fitted energy.", "Our list of phases has no other structure of this formula, so none was compared.", "The moments on plutonium are the spins alone, without the orbital moment, which opposes the spin and is usually as large or larger. The real moments on plutonium, and their order, may be quite different, or they may vanish.", "Plutonium has no stable isotope, so this crystal is radioactive.", "The formation energy isn't corrected for spin–orbit coupling.", "In our tests on NpO₂ and PuO₂, the gap in r²SCAN+U was 0.9 to 1.4 eV too narrow (against the measured gaps in McCleskey et al., J. Appl. Phys. 113, 013515, 2013).", "With spin–orbit coupling a gap in r²SCAN+U is usually too narrow, so it needn't be nearer the real one than the gap without.", "r²SCAN+U can choose the wrong magnetic order, or give one to a crystal that really has none."], "caution": "Some of these results are doubtful; see the notes after them.", "values": {"formation_energy_eV_per_atom": -2.21, "energy_above_hull_meV_per_atom": 98, "band_gap_eV": 1.27, "gap_is_direct": false, "least_direct_gap_eV": 1.35, "density_g_per_cm3": 6.72, "volume_Å3_per_atom": 17.57, "magnetic_order": "antiferromagnetic", "kind_of_order_is_decided_in_this_method": true, "net_moment_μB_per_formula_unit": 0.0, "band_gap_with_spin_orbit_eV": 0.92, "dimensions_of_bonding": 3, "is_polar": false, "nearest_neighbours_Å": {"Pu–O": 1.87, "Ag–O": 2.16, "Ba–O": 2.66}, "neighbours": {"Ag": "4 O (2 at 2.16 and 2 at 2.43 Å, the nearest two 144° apart) [AgO₄, with angles of 82, 98, 109 and 144°]", "Ba": "7 O at 2.66 to 2.77 Å", "Pu": "6 O (2 at 1.87, 2 at 2.03 and 2 at 2.16 Å) [PuO₆ octahedron, uneven bonds, angles 83 to 97°]", "O1": "2 Pu at 2.16 Å (157° apart) and 1 Ba at 2.74 Å", "O2": "1 Pu at 1.87 Å, 1 Ag at 2.43 Å and 1 Ba at 2.77 Å", "O3": "1 Pu at 2.03 Å, 1 Ag at 2.16 Å and 2 Ba at 2.66 and 2.75 Å"}, "shortest_distances_of_other_pairs_Å": {"Ag–Pu": 3.35, "Ba–Pu": 3.81, "Ag–Ba": 3.98}, "lowest_mixture_of_other_formulas": [{"formula": "BaAg2O4", "space_group": "I4_1/a", "share_of_atoms": 0.438, "formation_energy_eV_per_atom": -1.159, "structure_is_by_analogy": true}, {"formula": "BaPuO4", "space_group": "Pbcm", "share_of_atoms": 0.375, "formation_energy_eV_per_atom": -2.996, "structure_is_by_analogy": true}, {"formula": "PuO2", "space_group": "Fm-3m", "share_of_atoms": 0.188, "formation_energy_eV_per_atom": -3.613, "structure_is_from": "the Materials Project"}], "energy_above_that_mixture_meV_per_atom": 98}, "structure": {"cell": {"a": 7.792, "b": 9.877, "c": 8.118, "beta": 115.83}, "sites": [["Ag", "4e", 0, 0.0132, 0.25], ["Ba", "4e", 0, 0.4289, 0.25], ["Pu", "4c", 0.25, 0.25, 0], ["O", "4e", 0, 0.7061, 0.25], ["O", "8f", 0.0964, 0.199, 0.1134], ["O", "8f", 0.2193, 0.4453, 0.0615]], "relaxed_in": "r²SCAN+U (U = 1 eV on Pu)", "before_relaxation": {"source": "a calculated one from the Alexandria database", "space_group": "C2/c", "cell": {"a": 7.807, "b": 10.047, "c": 8.273, "beta": 116.43}, "sites": [["Ag", "4e", 0, 0.0226, 0.25], ["Ba", "4e", 0, 0.4288, 0.25], ["Pu", "4c", 0.25, 0.25, 0], ["O", "4e", 0, 0.7071, 0.25], ["O", "8f", 0.091, 0.2011, 0.1112], ["O", "8f", 0.2202, 0.443, 0.0596]]}}, "notes_on_the_results": {"notes": ["Through its 4 O, Ag shares an edge with 1 Ba, and corners with 4 Ba and 4 Pu. Through its 7 O, Ba shares edges with 1 Ag, 2 Ba and 4 Pu, and corners with 4 Ag. Through its 6 O, Pu shares edges with 4 Ba, and corners with 4 Ag and 2 Pu (Pu–O–Pu 157°).", "Occupations of the f shells' natural orbitals, out of 1 for each spin, with U = 1 eV on Pu: Pu, majority 0.99, 0.60, 0.50, 0.39, 0.27, 0.25, 0.20 and minority 0.50, 0.34, 0.26, 0.23, 0.21, 0.18, 0.01. These 5f orbitals are found without spin–orbit coupling, which would mix them, so the real states are combinations of them.", "The electrons with a U may settle in several states, and this is the lowest that a search found in this cell.", "The band gap is indirect, from a point near k = (0.47, 0.24, −0.26) to Γ. The least direct gap lies at a point near k = (0.18, 0.14, −0.1). Here k is in the reciprocal axes of the conventional cell."]}, "run_times": {"relaxation_and_ground_state": ["The learned potential PET-OMat, first guess at the structure, which DFT may not use (16 atoms): 12 s on 4 vCPUs (Intel Xeon).", "r²SCAN+U single point, 9 runs (16 atoms): from 24 s (36 k-points, light settings) to 75 s (36 k-points, spin-polarised) on 4 vCPUs (Intel Xeon), summing to 6.5 min.", "r²SCAN+U single point, 10 runs (spin-polarised): from 10 s (16 atoms, 36 k-points, light settings) to 58 s (16 atoms, 144 k-points) on 16 vCPUs, summing to 6.4 min.", "r²SCAN+U search for the lowest filling of the orbitals, 2 runs (16 atoms, 12 k-points, spin-polarised, light settings): 31 s to 1.9 min each on 4 vCPUs (Intel Xeon).", "r²SCAN+U relaxation (16 atoms, 36 k-points, spin-polarised, 10 steps): 83 s on 16 vCPUs (Intel Xeon).", "r²SCAN+U single point with band energies, 4 runs (16 atoms, spin-polarised): from 35 s (24 k-points, bands at 18 k-points) to 91 s (144 k-points, bands at 146 k-points) on 16 vCPUs (Intel Xeon), summing to 4.8 min.", "r²SCAN+U+SOC single point with band energies, 2 runs (16 atoms, 24 k-points): 1.9 min (bands at 18 k-points) and 17 min (with a search for the band edges over many further k-points) on 16 vCPUs (Intel Xeon).", "Together these used 9.0 vCPU-hours."]}}